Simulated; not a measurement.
{"what": "The least recoil energy that knocks SiCl₃ off a surface, as in sputtering and in the ion step of plasma atomic layer etching", "surface": "bare Si(100), with buckled dimers (p(2×2)), then modified (added Cl: 10 in the cell, or 8.5 per nm²)", "kick": "It's given to the group SiCl₃, led by its Si, along the outward normal. All its atoms get the same velocity, whereas a real collision usually hits one. Of a recoil of the Si alone, only 21% would be the motion of the group as a whole, so its threshold could be quite different.", "series": "Other records change the material, its ending, the modifier, its coverage, the kicked atoms or the angle.", "method": "Born–Oppenheimer molecular dynamics in plane-wave PAW DFT, with r²SCAN in VASP, a cutoff of 400 eV and no dipole correction. It has a shifted 2×2 mesh, Gaussian smearing of 0.08 eV, whose free energy it follows, and the PAW files Cl, H and Si.", "search": "The kicked atoms are given one common velocity, and the rest start still, at 0 K. Velocity Verlet moves them on VASP's forces, with no thermostat and a time step that keeps each move under about 0.1 Å. As bonds stretch, the electrons are solved again from spin-polarised starts, and a lower state is taken. A trial near the threshold then goes back to about where that state became the lower. The energy that it still gains is added to the outward motion of the kicked atoms and their ligands. A trial ends once the leading atom has turned back, or has come clear, with whatever it carries, by 2.5 Å more than the covalent radii's sum and at least 4 Å, or by 0.8 Å less once it's over the whole slab and pulled by under 0.2 eV/Å. One that does neither in 1.6 ps or 700 steps, or that nears the slab's next image, counts as not leaving. One that is clear counts as leaving if it has energy to spare. That is its kinetic energy along the normal, less the binding that remains and the numerical drift of the total energy, of which a hot molecule, or one with atoms that weren't kicked, is charged only its rise's share. The binding comes from the slab and the fragment calculated apart, each neutral and as it stands. Kicks are tried until one that takes it off and one that doesn't lie within 6%. That assumes that a stronger kick never does less, which can fail where the atom runs into others or can take them with it. Where that seemed likely, a weaker kick was tried too.", "limits": "This is one site and one direction, and counts only the first flight. What leaves is taken to be neutral, and the electrons stay in their lowest state that was found. Their total spin is free to change, which a real flight may be too quick for, and would then cost more. There are no vibrations, which would spread the threshold, and no spin–orbit coupling, which would lower it for a heavy open-shell atom. It isn't the ion energy at which sputtering begins, since an ion passes on only part of its energy, and that has to be turned outwards.", "check_against_measurements": "Three thresholds in r²SCAN were checked against electron-beam damage. A threshold's largest part is the energy to free an atom, which was checked by 24 elements' cohesive energies, without zero-point or spin–orbit terms. In r²SCAN those are a mean of 0.36 eV (6%) off, and the differences between elements 0.51 eV (25%), of which 94% have the right sign. The three thresholds meet the marks that were set beforehand, but those differences miss theirs, of 20%, so a comparison between elemental solids is rough. Si's own cohesive energy is 4.67 eV, 0.2% over its sublimation enthalpy at 298 K (CODATA, 1989). Its bonds to other elements weren't checked.", "slab": "Cl₁₀H₁₆Si₅₆, over 118 Å². The slab was cut from the bulk crystal, with 7 atomic layers and an H-capped back. The lowest 2 layers and their H are held. Of the surface before its modification: The p(2×2) buckling stands in for the real face's closely related c(4×2). The modified layer is the lowest, in r²SCAN+rVV10 in our DFT code, of those that learned potentials proposed after 7,504 trial structures. A plasma leaves a layer that is less ordered, and often thicker. Its lattice is r²SCAN+rVV10's, from our DFT code. Its free atoms were relaxed in r²SCAN in VASP, to a largest force of 0.04 eV/Å.", "threshold_in_r²SCAN": {"eV": 3.29, "between_eV": [3.202, 3.378], "found": "as the middle of those two kicks, to within 2.7%", "the_Si_leaves_just_above_it_as": "SiCl₃", "ratio_to_the_frozen_removal_energy": 1.26}, "the_kicked_atoms": {"about": "In r²SCAN, before the kick. Bonds are judged by distance, up to 1.25 times the covalent radii's sum, but none is counted between a compound's cations, and only one for an H on a non-metal. Bader's charges scatter by about 0.1 e between like atoms, and divide a bond between the host's own atoms unreliably.", "kicked_mass_Da": 134.4, "depth_of_the_Si_under_the_highest_atom_Å": 1.35, "bonds_to_the_rest_Å": {"Si–Si": [2.36]}, "bonds_within_the_group_Å": {"Si–Cl": [2.03, 2.03, 2.04]}, "Bader_charges_e": {"the_kicked_Si": 2.02, "the_whole_group": -0.18, "mean_of_the_atoms_that_hold_it": {"Si": 0.14}}, "the_slab's_gap_on_these_k_points_eV": 1.01}, "frozen_removal_energy": {"about": "The energy to take the kicked atoms far away with every atom frozen, theirs and the slab's, as single points on the r²SCAN structure. The slab and the free atoms are each neutral, and each the lowest that a few starting spins led to. The other methods start from r²SCAN's electronic states, and only rVV10 has long-range dispersion. Nothing relaxes, so it's more than a desorption energy.", "eV": {"r²SCAN": 2.62, "r²SCAN+rVV10": 3.01, "PBEsol": 2.72, "RPBE": 1.91, "HSE06": 2.52}, "the_methods": "agree that it costs energy", "spread_eV": 1.1, "spread_%_of_r²SCAN's": 42.2, "moments_in_r²SCAN_μB": {"free SiCl₃": 1, "the slab that is left": 1.0}}, "trials_in_r²SCAN": [{"kick_eV": 3.202, "outcome": "the Si turned back", "after_fs": 294, "steps_calculated": 76, "highest_rise_of_the_group's_centre_Å": 1.96, "gained_by_changes_of_spin_state_eV": 0.02, "drift_of_the_total_energy_%_of_the_kick": 0.1}, {"kick_eV": 3.378, "outcome": "SiCl₃ leaves", "after_fs": 505, "steps_calculated": 131, "highest_rise_of_the_group's_centre_Å": 2.68, "binding_that_remains_eV": 0.05, "spare_eV": 0.11, "gained_by_changes_of_spin_state_eV": 0.02, "drift_of_the_total_energy_%_of_the_kick": -3.7}, {"kick_eV": 3.564, "outcome": "SiCl₃ leaves", "after_fs": 505, "steps_calculated": 131, "highest_rise_of_the_group's_centre_Å": 3.32, "kinetic_energy_along_the_normal_eV": 0.08, "binding_that_remains_eV": 0.07, "spare_eV": 0.09, "drift_of_the_total_energy_%_of_the_kick": -2.3}, {"kick_eV": 3.76, "outcome": "SiCl₃ leaves", "after_fs": 186, "steps_calculated": 51, "highest_rise_of_the_group's_centre_Å": 2.37, "kinetic_energy_along_the_normal_eV": 0.2, "binding_that_remains_eV": 0.13, "spare_eV": 0.09, "gained_by_changes_of_spin_state_eV": 0.01, "drift_of_the_total_energy_%_of_the_kick": -0.4}, {"kick_eV": 3.967, "outcome": "SiCl₃ leaves", "after_fs": 178, "steps_calculated": 49, "highest_rise_of_the_group's_centre_Å": 2.45, "kinetic_energy_along_the_normal_eV": 0.33, "binding_that_remains_eV": 0.11, "spare_eV": 0.23, "gained_by_changes_of_spin_state_eV": 0.01, "drift_of_the_total_energy_%_of_the_kick": -0.3}], "the_slowest_flight_that_left": {"about": "In r²SCAN, after the kick of 3.378 eV. The rise, the kinetic energy and the pull are along the normal, for the centre of mass of the kicked atoms with any ligands that hung on them, less any that have broken away. Their moment is that within the PAW spheres, which hold only part of it.", "columns": ["fs", "rise_Å", "kinetic_energy_eV", "the_cell's_potential_energy_eV", "pull_back_eV_per_Å", "moment_μB"], "rows": [[23.68, 0.5, 2.81, 0.43, 1.7, 0.0], [51.5, 1.01, 1.88, 1.16, 1.9, 0.0], [87.27, 1.51, 0.9, 2.08, 1.98, 0.0], [158.82, 2.01, 0.1, 2.81, 0.73, 0.39], [425.12, 2.51, 2.98, -0.11, 0.53]], "hardest_pull_eV_per_Å": 2.0, "at_a_rise_of_Å": 1.31, "as_SiCl₃_comes_clear": {"angle_from_the_normal_deg": 40, "kinetic_energy_of_its_sideways_motion_eV": 0.02, "kinetic_energy_of_its_rotation_and_vibration_eV": 0.06, "kinetic_energy_of_the_slab_eV": 0.5, "largest_move_of_an_atom_of_the_slab_Å": 0.58}}, "tests_of_the_method": {"The frozen removal energy in r²SCAN on a Γ-centred 3×3 mesh": {"eV": 2.62, "difference_eV": 0.0, "difference_%": 0.0}}, "structure": {"about": "In Å, with atoms counted from 0.", "cell": [[10.872, 0.0, 0.0], [0.0, 10.872, 0.0], [0.0, 0.0, 26.6]], "symbols": ["Si", "Si", "Si", "Si", "Si", "Si", "Si", "Si", "Si", "Si", "Si", "Si", "Si", "Si", "Si", "Si", "H", "H", "H", "H", "H", "H", "H", "H", "H", "H", "H", "H", "H", "H", "H", "H", "Si", "Si", "Si", "Si", "Si", "Si", "Si", "Si", "Si", "Si", "Si", "Si", "Si", "Si", "Si", "Si", "Si", "Si", "Si", "Si", "Si", "Si", "Si", "Si", "Si", "Si", "Si", "Si", "Si", "Si", "Si", "Si", "Si", "Si", "Si", "Si", "Si", "Si", "Si", "Si", "Cl", "Cl", "Cl", "Cl", "Cl", "Cl", "Cl", "Cl", "Cl", "Cl"], "positions": [[5.436, 5.436, 2.928], [8.154, 8.154, 2.928], [5.436, 0.0, 2.928], [8.154, 2.718, 2.928], [0.0, 5.436, 2.928], [2.718, 8.154, 2.928], [0.0, 0.0, 2.928], [2.718, 2.718, 2.928], [9.513, 6.795, 4.287], [1.359, 9.513, 4.287], [9.513, 1.359, 4.287], [1.359, 4.077, 4.287], [4.077, 6.795, 4.287], [6.795, 9.513, 4.287], [4.077, 1.359, 4.287], [6.795, 4.077, 4.287], [4.622, 4.638, 2.007], [6.25, 6.233, 2.007], [7.356, 7.339, 2.007], [8.951, 8.968, 2.007], [4.644, 10.056, 2.0], [6.227, 0.815, 2.0], [7.338, 1.927, 2.0], [8.969, 3.509, 2.0], [0.791, 6.251, 2.0], [10.08, 4.62, 2.0], [3.533, 8.945, 2.0], [1.903, 7.362, 2.0], [0.814, 0.798, 2.007], [10.057, 10.074, 2.007], [1.92, 1.904, 2.007], [3.515, 3.532, 2.007], [8.183, 5.405, 5.632], [0.008, 8.14, 5.642], [8.13, 0.012, 5.668], [10.876, 2.712, 5.639], [2.709, 5.447, 5.665], [5.384, 8.213, 5.625], [2.731, 10.858, 5.644], [5.46, 2.702, 5.641], [1.339, 6.806, 7.063], [4.062, 9.551, 7.093], [1.372, 1.34, 6.966], [4.114, 4.073, 6.961], [6.779, 6.825, 6.838], [9.499, 9.485, 6.968], [6.781, 1.379, 7.088], [9.533, 4.037, 7.04], [-0.028, 5.42, 8.431], [2.682, 8.18, 8.454], [-0.012, -0.023, 8.29], [2.769, 2.692, 8.284], [5.517, 5.488, 8.228], [8.107, 8.076, 8.258], [5.413, 10.927, 8.509], [8.162, 2.733, 8.476], [4.136, 6.75, 9.637], [6.846, 9.462, 9.688], [4.064, 1.501, 9.878], [6.999, 4.411, 9.688], [9.171, 6.534, 9.686], [1.218, 9.502, 9.782], [9.548, 1.278, 9.76], [1.441, 4.027, 9.664], [3.22, 4.999, 10.883], [5.547, 8.029, 10.997], [2.113, 0.526, 11.007], [5.097, 3.451, 10.98], [5.782, 3.12, 13.214], [10.207, 8.408, 10.905], [8.658, 10.277, 10.933], [0.479, 2.281, 10.89], [8.214, 10.63, 12.908], [7.815, 3.282, 13.177], [0.114, 2.941, 12.807], [2.093, 0.201, 13.045], [5.114, 4.487, 14.563], [5.262, 1.287, 13.917], [2.565, 5.711, 12.7], [10.679, 7.991, 12.863], [4.385, -1.741, 12.266], [6.73, 6.869, 12.23]], "held_atoms": [0, 1, 2, 3, 4, 5, 6, 7, 8, 9, 10, 11, 12, 13, 14, 15, 16, 17, 18, 19, 20, 21, 22, 23, 24, 25, 26, 27, 28, 29, 30, 31], "kicked_atoms": [68, 73, 76, 77], "direction_of_the_kick": [0, 0, 1], "moves_of_over_0.2_Å_by_the_end_of_the_trial_at_3.378_eV": {"Si 60": [0.15, 0.16, 0.09], "Si 66": [0.03, 0.2, -0.04], "Si 67": [0.01, 0.05, -0.49], "Si 68": [-0.71, 0.31, 2.65], "Si 69": [0.13, 0.18, 0.0], "Cl 72": [-0.12, 0.23, -0.12], "Cl 73": [-1.06, 0.36, 3.79], "Cl 74": [-0.33, 0.15, -0.11], "Cl 75": [0.3, 0.32, -0.05], "Cl 76": [-1.34, 0.39, 1.91], "Cl 77": [-1.06, 0.34, 2.35], "Cl 78": [0.33, -0.46, 0.15], "Cl 79": [0.18, 0.09, -0.02]}}, "run_times": ["r²SCAN relaxation in VASP (82 atoms): 289 s on 32 vCPUs (AMD EPYC).", "single point in VASP (r²SCAN), 8 runs (78 to 82 atoms): 61 to 445 s each on 32 vCPUs (AMD EPYC, Intel Xeon).", "single points of a free atom or molecule in VASP, in several spin states (r²SCAN), 5 runs (4 atoms): 44 to 67 s each on 16 vCPUs (AMD EPYC, Intel Xeon).", "a leg of a r²SCAN trajectory in VASP, 10 runs (82 atoms): 1,007 to 4,613 s each on 32 vCPUs (AMD EPYC, Intel Xeon).", "single points in VASP (r²SCAN, r²SCAN+rVV10, PBEsol, RPBE), 2 runs (78 to 82 atoms): 165 to 330 s each on 32 vCPUs (AMD EPYC, Intel Xeon).", "single points of a free atom or molecule in VASP, in several spin states (r²SCAN, r²SCAN+rVV10, PBEsol, RPBE) (4 atoms): 94 s on 16 vCPUs (AMD EPYC).", "r²SCAN single point in VASP, with Bader's charges by critic2 (82 atoms): 112 s on 32 vCPUs (Intel Xeon).", "single points in VASP (r²SCAN, HSE06), 2 runs (78 to 82 atoms): 733 to 2,050 s each on 32 vCPUs (AMD EPYC).", "single points of a free atom or molecule in VASP, in several spin states (r²SCAN, HSE06) (4 atoms): 75 s on 16 vCPUs (AMD EPYC)."]}